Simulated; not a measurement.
{"formula": "Cs2PuI2Cl4", "space_group": "I4/mmm", "property": "band gap", "method": {"name": "HSE06, without phonons or spin–orbit coupling", "program": "dft", "known_error": "We have no test on such magnets, and in our tests on four magnetic dioxides of actinides HSE06 missed the measured gap by 0.3 eV on average."}, "notes": ["Whether the gap is direct is judged in the zone of the magnetic cell, which is twice as large as the crystal's primitive cell and folds its bands.", "Spin–orbit coupling, which is left out, splits a partly filled f shell, and may change this gap markedly.", "The remaining notes are on the crystal's structure and ground state.", "A partly filled 5f shell has several states in r²SCAN, and a calculation can end in one that is up to 0.1 eV per atom above the lowest, with another gap and another ranking of the magnetic orders.", "r²SCAN puts the filled 5f levels of plutonium too high and the empty ones too low, so the real gap may be much wider than r²SCAN's, as it was by 1.5 to 2 eV in our tests of three dioxides.", "r²SCAN+rVV10 can choose the wrong magnetic order, or give one to a crystal that really has none."], "caution": "The crystal's structure or ground state is in some doubt; see the notes after the results.", "values": {"band_gap_eV": 1.97, "gap_type": "indirect", "least_direct_gap_eV": 2.09, "band_gap_with_spin_orbit_eV": null}, "structure": {"cell": {"a": 7.913, "c": 10.557}, "sites": [["Cs", "4d", 0, 0.5, 0.25], ["Pu", "2a", 0, 0, 0], ["I", "4e", 0, 0, 0.2817], ["Cl", "8h", 0.2312, 0.2312, 0]], "relaxed_in": "r²SCAN+rVV10", "starting_structure": "a calculated one from the Alexandria database"}, "ground_state": {"method": "r²SCAN+rVV10", "program": "dft", "energy_above_hull_meV_per_atom": 45, "band_gap_eV": 0.75, "band_gap_with_spin_orbit_eV": 0.58, "magnetic_order": "antiferromagnetic"}, "notes_on_the_results": {"notes": ["HSE06 with spin–orbit coupling isn't set up here for magnets. The change that the coupling makes in r²SCAN+rVV10 would leave a gap of 1.80 eV, but what it does to this partly filled shell there needn't hold in HSE06.", "The remaining notes are on the crystal's structure and ground state.", "The ground state's moments on plutonium are the spins alone, without the orbital moments that spin–orbit coupling brings. The real moments on plutonium, and their order, may be quite different, or they may vanish."]}, "run_times": {"this_property": ["HSE06 single point with band energies, 2 runs (18 atoms, 18 k-points, bands at 4 k-points, spin-polarised): 2.9 to 6.0 min each on 32 vCPUs.", "PBEsol+U single point, 2 runs (18 atoms, 4 k-points, spin-polarised): 37 s to 2.3 min each on 4 vCPUs (Intel Xeon).", "PBEsol+U search for the lowest filling of the orbitals (18 atoms, 4 k-points, spin-polarised, light settings): 5.0 min on 4 vCPUs (Intel Xeon).", "Together these used 5.3 vCPU-hours."]}}